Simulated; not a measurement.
{"fragment": "Ru", "formula": "Ru", "covered_by": "CO*, 10 in the cell, or 9.8 a nm²", "face": "Ru(0001)", "about": "Part of a network of reactions for the thermal atomic layer deposition of Ru on itself. The slab was cut from the crystal at rev-vdW-DF2's lattice (a = 2.711, c = 4.276 Å), and is 6.4 Å thick, with its lowest 50% of atoms held. In rev-vdW-DF2's tests of this slab with Cl, CO and an adatom, a finer k-mesh than the energies' moved an energy of adsorption by up to 0.01 eV (0.5%), a wider cell (where the site was the same) by 0.01 eV (0.6%), and more held layers by 0.07 eV (3.3%), where the percentages are of those energies' mean size.", "method": "Plane-wave PAW DFT in our DFT code. rev-vdW-DF2 made the structures and vibrations, from starts that learned potentials proposed, and r²SCAN+rVV10, optB88-vdW and RPBE are single points on those structures. optB88-vdW is close kin to rev-vdW-DF2, so their agreement shows little. RPBE has no dispersion, so it binds large fragments too weakly, to the slab and to each other. A star marks what is adsorbed. Energies are electronic, with no zero-point energy unless they say so. PET-MAD ran with D3 dispersion. The slab is Ru64, with its lowest 32 atoms held, in a cell of 1.02 nm² by 22.5 Å, with a dipole correction. Its k-mesh is 2×2 shifted for structures and 3×3 shifted for energies, which are extrapolated from a Gaussian smearing of 0.2 eV. Each energy had a search for lower electronic states. rev-vdW-DF2's also tested for a magnet, and the other methods have spin only where it found one. In a bond or a structure the slab's atoms are marked (s) and the layer's (l), and z is from the slab's highest atom under the layer alone. Atoms count as bonded within 1.22 times the sum of their covalent radii plus 0.1 Å, and hollows of different stacking aren't told apart. Wavenumbers are with the slab held still, so by the reduced mass the stretch of a bond to one of its atoms is too low, by up to about half where that atom is much the lighter. The layer is held still too, so the stretch of a heavy atom's bond to one of its light atoms can be several times too low. The layer's copies are spectators, and whatever the equation names is added to them. Every structure has that same count, which stay whole on the slab but are arranged anew, and its energy is taken against the layer alone, as its own search arranged it, which needn't be the lowest way. What is added can squeeze the spectators into the rest of a small cell, which can cost more than on a wide face at this coverage. Only a metal atom that is added, bare or in a complex, may bond to spectators, and not if one of its ligands is their like. Any other bond to one counts as another species, and so as another step. Whether such a layer would form, or last at a process's temperature, isn't tested here.", "the_layer_alone_in_rev-vdW-DF2": {"copies_by_their_bonds": {"C to 3 Ru": 7, "C to 1 Ru": 3}}, "known_errors": ["Against 9 binding energies of H, O and small molecules on Ru, Rh and Ir, derived from measurements, the mean absolute error was 0.33 eV (29% of the mean size) in rev-vdW-DF2, 0.49 (43%) in r²SCAN+rVV10, 0.33 (29%) in optB88-vdW and 0.29 (25%) in RPBE. In rev-vdW-DF2, all of them were too strong. RPBE's error is mostly that of NH₃ and two alkanes, which it binds too weakly or not at all. In rev-vdW-DF2, 7 differences between them of over 0.2 eV (0.61 on average) were 25% off, and 100% had the right sign. So rev-vdW-DF2 missed our pass mark (0.2 eV and 25%, with differences under 50% off and 85% right in sign). Trends between faces are barely tested. No measured case had a halogen, a precursor or a large ligand, or was on Mo or a compound.", "That check is of clean faces. Among spectators only two values were checked, water's binding among O on Ru and CO's barrier to burning among O on Rh (with 0.44 of a layer, against the measured 0.5), and the mean absolute error was 0.18 eV (20% of the mean size) in rev-vdW-DF2, 0.33 (37%) in r²SCAN+rVV10, 0.18 (21%) in optB88-vdW and 0.27 (30%) in RPBE. These are too few for a pass.", "A lower arrangement may exist. A fragment that is no step's reactant has seldom had such a start.", "Of 161 random states and tops on covered faces, a search twice as long from another seed found one lower by over 0.1 eV for 29 (18%), by 1.12 eV at most, and only a higher one for 25. It found one for 1 of the 2 that had none.", "In 14 random cases with no spin in the narrower cells, VASP's r²SCAN+rVV10 gave the saddles' heights over their two ends within 0.008 eV of this program's on average (1.0% of their mean size), and 0.04 eV at worst."], "search": "The learned potential PET-MAD relaxed 72 starts, and then 32 changes to the lowest. Another learned potential relaxed the lowest again. DFT relaxed 5 of the proposed structures.", "reaction": "Ru(solid) → Ru*", "its_energy_eV": {"covered": {"rev-vdW-DF2": 1.45, "r²SCAN+rVV10": 1.28, "optB88-vdW": 1.41, "RPBE": 1.65, "range": "0.37 eV, 26% of their mean size (0.17 eV without RPBE)", "signs": "agree"}, "clean": {"rev-vdW-DF2": 1.34, "r²SCAN+rVV10": 1.37, "optB88-vdW": 1.26, "RPBE": 1.24}}, "rise_from_the_clean_face_eV": {"rev-vdW-DF2": 0.11, "r²SCAN+rVV10": -0.09, "optB88-vdW": 0.15, "RPBE": 0.42, "range": "0.51 eV, 265% of their mean size (0.24 eV without RPBE)", "signs": "differ"}, "in_rev-vdW-DF2": {"bonded": "Ru to 3 Ru; Ru to a spectator's C; Ru to a spectator's O (×3)", "bonded_on_the_clean_face": "Ru to 3 Ru", "bonds_to_the_slab_Å": {"Ru1–Ru(s)": [2.66, 2.67, 2.69]}, "bader_charge_e": 0.79, "work_function_eV": {"the_layer_alone": 6.91, "with_it": 6.45}, "wavenumbers_cm-1": "207 210 231", "to_the_nearest_spectators_Å": ["Ru1–C(l) 1.98", "Ru1–O(l) 2.11", "Ru1–O(l) 2.12", "Ru1–O(l) 2.33"], "structure_Å": "Ru1 0.00 0.00 2.12; Ru(s) -1.31 -0.63 -0.12; Ru(s) 1.29 -0.63 -0.12; Ru(s) -0.01 1.74 0.07; C(l) 0.00 1.98 2.08; O(l) 2.08 0.04 2.46; O(l) -2.09 0.05 2.45; O(l) 0.11 -2.19 2.91"}, "run_times": ["a search for a fragment's layers with the learned potential PET-MAD (104 atoms): 2,716 s on 16 vCPUs (AMD EPYC).", "anneals by molecular dynamics, and relaxations with a learned potential, and not DFT (84 atoms): 67 s on one shared H100.", "relaxations with a learned potential, and not DFT, 2 runs (84 to 85 atoms): 2 to 3 s each on one shared H100.", "rev-vdW-DF2 relaxation of a slab in our DFT code, 9 runs (84 to 85 atoms): 60 to 281 s each on 16 vCPUs (AMD EPYC, Intel Xeon).", "rev-vdW-DF2 single point on a slab in our DFT code, with a search for lower electronic states, 3 runs (84 to 85 atoms): 22 to 1,376 s each on 16 vCPUs (AMD EPYC, Intel Xeon).", "a search for a fragment's poses with the learned potential PET-MAD (65 atoms): 34 s on 16 vCPUs (AMD EPYC).", "a search for a fragment's poses among spectators with the learned potential PET-MAD (85 atoms): 589 s on 16 vCPUs (Intel Xeon).", "r²SCAN+rVV10 single point on a slab in our DFT code, with a search for lower electronic states, 2 runs (84 to 85 atoms): 137 to 165 s each on 16 vCPUs (AMD EPYC).", "optB88-vdW single point on a slab in our DFT code, with a search for lower electronic states, 2 runs (84 to 85 atoms): 42 to 48 s each on 16 vCPUs (AMD EPYC).", "RPBE single point on a slab in our DFT code, with a search for lower electronic states, 2 runs (84 to 85 atoms): 32 to 54 s each on 16 vCPUs (AMD EPYC, Intel Xeon).", "rev-vdW-DF2 force constants of an adsorbate by finite differences in our DFT code (85 atoms): 108 s on 16 vCPUs (AMD EPYC)."]}